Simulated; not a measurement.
{"formula": "La3RhSn3", "space_group": "C2/m", "property": "Mössbauer parameters", "of": {"nucleus": "119Sn"}, "method": {"name": "r²SCAN", "program": "dft", "known_error": "In our tests its isomer shifts missed 27 measured ones by 0.12 mm/s on average, and its splittings were typically a quarter off, and too large for tin(II)."}, "notes": ["The parameters are for atoms at rest. Velocities are for the γ ray of 23.87 keV. The splitting has the sign of eQVzz, for the excited level's tabulated quadrupole moment Q of −132 mb (Stone, IAEA, INDC(NDS)-0833, 2021). A site's number counts its element's sites in the structure's order.", "The hyperfine field rests on the calculated magnetic order, leaves out its orbital and dipolar parts, and isn't given as a value. At Sb in Pd₂MnSb it was 15% too large (Phys. Rev. C 13, OSTI 7362589).", "The isomer shift is against CaSnO₃ or SnO₂, from the density at the nucleus by a straight line that is fitted to the measured shifts of 27 sites. How well it ranks similar crystals hasn't been tested.", "Spin–orbit coupling is left out, which can move the gradients at and beside Sn. In our tests it moved some heavy elements' by next to nothing, and Bi's in Bi₂Se₃ by over half.", "The gradients are those of the magnetic state, whose order, uneven filling of the orbitals or slight distortion can give a site a gradient or an asymmetry that the structure's symmetry forbids.", "The remaining notes are on the crystal's structure and ground state.", "r²SCAN can give a metal moments that are too large, or that the real one lacks, and can choose the wrong order."], "caution": "The crystal's structure or ground state is in some doubt; see the notes after the results.", "values": {"sites": {"Sn1": {"isomer_shift_mm_per_s": 1.91, "quadrupole_splitting_mm_per_s": -1.61, "Vzz_1e21_V_per_m2": 19.2, "asymmetry": 0.2, "Vzz_axis": "at 79° to its shortest bond (to Rh)", "contact_hyperfine_field_T": null}, "Sn2": {"isomer_shift_mm_per_s": 1.97, "quadrupole_splitting_mm_per_s": 1.38, "Vzz_1e21_V_per_m2": -15.2, "asymmetry": 0.76, "Vzz_axis": "along b", "contact_hyperfine_field_T": null}, "Sn3": {"isomer_shift_mm_per_s": 1.89, "quadrupole_splitting_mm_per_s": -1.52, "Vzz_1e21_V_per_m2": 18.3, "asymmetry": 0.07, "Vzz_axis": "towards a neighbouring Sn", "contact_hyperfine_field_T": null}}, "mean_isomer_shift_mm_per_s": 1.92}, "structure": {"cell": {"a": 11.664, "b": 4.684, "c": 15.613, "beta": 109.58}, "sites": [["La", "4i", 0.0226, 0, 0.3839], ["La", "4i", 0.1017, 0, 0.9219], ["La", "4i", 0.2448, 0, 0.2427], ["Rh", "4i", 0.2478, 0, 0.6141], ["Sn", "4i", 0.3448, 0, 0.466], ["Sn", "4i", 0.383, 0, 0.9222], ["Sn", "4i", 0.4629, 0, 0.7606]], "relaxed_in": "r²SCAN", "starting_structure": "a calculated one from the Alexandria database"}, "ground_state": {"method": "r²SCAN", "program": "dft", "energy_above_hull_meV_per_atom": 33, "magnetic_order": "antiferromagnetic", "kind_of_order_is_decided_in_this_method": false}, "notes_on_the_results": {"notes": ["At Sn1 the calculation gives a contact hyperfine field of size 0.1 T.", "At Sn2 the calculation gives a contact hyperfine field of size 10.4 T.", "At Sn3 the calculation gives a contact hyperfine field of size 1.2 T.", "By Löwdin's projections, Sn1's valence shell holds 1.40 s and 2.81 p electrons, of which the p orbital along the axis of Vzz holds 0.82 electrons, and the two across it 0.99 each on average; Sn2's valence shell holds 1.37 s and 2.94 p electrons, of which the p orbital along the axis of Vzz holds 1.12 electrons, and the two across it 0.91 each on average; Sn3's valence shell holds 1.36 s and 3.02 p electrons, of which the p orbital along the axis of Vzz holds 0.84 electrons, and the two across it 1.09 each on average. These counts move charge from anions to cations, so they compare only between sites with like neighbours, and to about 0.03 electron. In our tests such counts followed large changes of a gradient, but not always those of about 10%. In a few test crystals an s electron was worth about +3.6 mm/s of shift, and a p electron −0.4.", "The remaining notes are on the crystal's structure and ground state.", "The magnetic order is undecided, since the lowest states are too close to rank with confidence."]}, "run_times": {"this_property": ["r²SCAN single point with electric field gradients, 2 runs (28 atoms, spin-polarised): 2.2 min (80 k-points) and 3.5 min (150 k-points) on 16 vCPUs (AMD EPYC).", "r²SCAN single point (28 atoms, 150 k-points, spin-polarised): 4.5 min on 16 vCPUs (AMD EPYC).", "Together these used 2.7 vCPU-hours."]}}